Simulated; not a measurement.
{"formula": "Al4(P2S6)3", "space_group": "C2", "property": "vacancy", "of": {"defect": "Al vacancy", "site": ["Al", "2a", 0, 0, 0], "charge": 0}, "method": {"name": "r²SCAN+rVV10 supercell, relaxed in a fixed cell", "program": "dft", "known_error": "In 25 pure metals the vacancy's energy was 0.3 eV from the measured one on average and up to 1.1 eV off, and five vacancies other than O's in compounds with a gap were 0.2 to 1.1 eV too low; no alloy or metallic compound was checked, and of magnetic compounds only two oxides, whose O vacancies were 0.3 and 0.9 eV too high."}, "notes": ["It is in a supercell of 84 atoms that repeats every 10.2 Å.", "In the compound the chemical potential of Al is at most its element's, and wherever it is lower, the vacancy costs less by as much.", "Only the neutral defect was calculated, though in a crystal with a gap a charged one may cost less.", "An element's sites are numbered in the order in which the structure lists them.", "The remaining notes are on the crystal's structure and ground state.", "The gap in r²SCAN+rVV10 is typically 20 to 30% too narrow, by our tests."], "values": {"formation_energy_with_its_atom_put_in_its_element_eV": 5.47, "the_same_with_no_atom_moved_eV": 6.59, "element_as": "fcc Al (space group Fm-3m)", "change_of_net_moment_muB": 1.0}, "structure": {"cell": {"a": 17.579, "b": 10.152, "c": 6.72, "beta": 106.93}, "sites": [["Al", "2a", 0, 0, 0], ["Al", "2a", 0, 0.3489, 0], ["Al", "4c", 0.1741, 0.5222, 0.0011], ["P", "4c", 0.015, 0.6827, 0.1686], ["P", "4c", 0.1462, 0.1757, 0.8327], ["P", "4c", 0.1881, 0.1874, 0.1693], ["S", "4c", 0.08, 0.8466, 0.2535], ["S", "4c", 0.0773, 0.0158, 0.7556], ["S", "4c", 0.0784, 0.1773, 0.2327], ["S", "4c", 0.0853, 0.5127, 0.2326], ["S", "4c", 0.087, 0.6712, 0.7557], ["S", "4c", 0.0859, 0.3555, 0.7675], ["S", "4c", 0.246, 0.3584, 0.2469], ["S", "4c", 0.2467, 0.1782, 0.7478], ["S", "4c", 0.2485, 0.5214, 0.7483]], "relaxed_in": "r²SCAN+rVV10", "starting_structure": "a calculated one from the Materials Project"}, "ground_state": {"method": "r²SCAN+rVV10", "program": "dft", "energy_above_hull_meV_per_atom": 0, "magnetic_order": "none"}, "notes_on_the_results": {"notes": ["Of the sites that DFT relaxed, the cheapest is Al1.", "Relaxing moves the nearest atoms: 6 S by between 1.80 Å inwards and 0.32 Å outwards. That counts only the distance from the site, and the whole move is up to 2.61 Å. The distances that shorten by 0.4 Å or more, to under 3.6 Å, are 2 S–S from 3.74 to 2.11 Å, 1 S–S from 4.94 to 2.87 Å, 1 S–S from 3.36 to 2.96 Å and 1 P–S from 4.74 to 3.39 Å.", "The crystal's gap in r²SCAN+rVV10 is 2.55 eV, and the vacancy leaves 1.0 empty states in it, about 0.5 eV above the valence band. Further empty levels lie down to about 0.2 eV under the conduction band, and its filled levels lie up to about 0.1 eV above the valence band.", "A learned potential (PET-OMat) gave DFT its first guesses, and looked for other minima only at other sites. 22 further starting structures for DFT had a new bond between two of the vacancy's anions, or one anion moved into the empty site. One of the second kind gave the lowest form. Also relaxed: Al3 from a starting structure with an anion in the empty site, 0.01 eV higher (its largest move is S's 2.59 Å and its shortest new contact is S–S at 2.08 Å); Al3 from a starting structure with an anion in the empty site, 0.11 eV higher (its largest move is S's 2.54 Å and its shortest new contact is S–S at 2.08 Å); Al2 from its first guess, 0.16 eV higher (its largest move is Al's 0.16 Å); Al1 from a starting structure with an anion in the empty site, 0.19 eV higher; Al2 from a starting structure with an anion in the empty site, 0.48 eV higher; Al2 from a starting structure with an anion in the empty site, 0.52 eV higher; Al3 from a starting structure with bonded anions, 0.55 eV higher; Al2 from a starting structure with an anion in the empty site, 0.55 eV higher; Al3 from a starting structure with an anion in the empty site, 0.67 eV higher; Al3 from a pushed guess, 0.68 eV higher; Al3 from its first guess, 0.77 eV higher; Al3 from a starting structure with an anion in the empty site, 0.79 eV higher; and 2 more."]}, "run_times": {"this_property": ["The learned potential PET-OMat, relaxations of a supercell with a vacancy (83 atoms, 3 defect positions): 62 s on 16 vCPUs (AMD EPYC).", "r²SCAN+rVV10 relaxation in a fixed cell, 51 runs (4 k-points): from 25 s (83 atoms, 7 steps) to 65 s (83 atoms, spin-polarised, 9 steps) on 16 vCPUs (AMD EPYC), summing to 38 min.", "r²SCAN+rVV10 single point, 88 runs: from 11 s (28 atoms, 36 k-points) to 1.7 min (83 atoms, 4 k-points, spin-polarised) on 16 vCPUs (AMD EPYC), summing to 50 min.", "r²SCAN+rVV10 single point (28 atoms, 12 k-points): 15 s on 4 vCPUs (Intel Xeon).", "Together these used 24 vCPU-hours.", "Its runs, timed or not, include those on the perfect crystal, but not any shared ones behind its element's energy."]}}